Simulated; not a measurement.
{"formula": "Pb3TiO6", "space_group": "Cmc2_1", "property": "electronic permittivity and Born charges", "method": {"name": "HSE06 perturbation theory, with the ions held, on the structure from r²SCAN", "program": "dft", "known_error": "In our tests of HSE06 on 19 crystals without moments, the electronic permittivity was typically 2% from the measured one, and at worst 35% too low."}, "notes": ["Those differ slightly, which adds to the error of any difference between the runs, and can by itself fail a check.", "The indices and the reflectance, at normal incidence, hold well below the gap and above the vibrations, and the polarisability is by Clausius and Mossotti's relation. A single permittivity is a mean over directions, and the single index and the reflectance follow from the mean electronic permittivity. The principal indices are listed lowest first, and the birefringence is their spread.", "Tensors have x along a and y in the plane of a and b, and a Born tensor is that of the atom at its site's listed position, with a row for each direction of the field. An element's sites are numbered in the structure's order.", "The values leave out spin–orbit coupling.", "The remaining notes are on the crystal's structure and ground state.", "The gap in r²SCAN is typically 20 to 30% too narrow, by our tests."], "caution": "Some of these results are doubtful; see the notes after them.", "structure": {"cell": {"a": 9.422, "b": 12.106, "c": 5.428}, "sites": [["Pb", "4a", 0, 0.092, 0], ["Pb", "8b", 0.1904, 0.3976, 0.0466], ["Ti", "4a", 0, 0.2729, 0.5668], ["O", "4a", 0, 0.234, 0.2396], ["O", "4a", 0, 0.4166, 0.5878], ["O", "8b", 0.1464, 0.0172, 0.2752], ["O", "8b", 0.1466, 0.2148, 0.7567]], "relaxed_in": "r²SCAN", "starting_structure": "a calculated one from the Alexandria database"}, "values": {"electronic_permittivity": 5.34, "refractive_index": 2.31, "principal_refractive_indices": [2.304, 2.312, 2.318], "birefringence": 0.015, "reflectance_below_the_gap": 0.157, "electronic_polarisability_Å3_per_formula_unit": 21.9, "electronic_permittivity_tensor": [[5.35, 0, 0], [0, 5.37, 0], [0, 0, 5.31]], "born_charges_e": [{"site": "Pb1", "mean": 4.52, "tensor": [[3.7, 0, 0], [0, 4.66, -0.28], [0, -0.22, 5.19]]}, {"site": "Pb2", "mean": 3.42, "tensor": [[3.83, 0.66, 0.42], [0.37, 3.53, -0.18], [0.37, -0.1, 2.9]]}, {"site": "Ti", "mean": 3.88, "tensor": [[2.94, 0, 0], [0, 4.28, -0.36], [0, -0.42, 4.41]]}, {"site": "O1", "mean": -2.56, "tensor": [[-1.69, 0, 0], [0, -2.35, -0.95], [0, -0.44, -3.62]]}, {"site": "O2", "mean": -2.63, "tensor": [[-1.94, 0, 0], [0, -4.27, -0.11], [0, -0.04, -1.67]]}, {"site": "O3", "mean": -2.52, "tensor": [[-2.74, -0.11, -0.25], [0.07, -2.12, -0.13], [-0.08, -0.15, -2.7]]}, {"site": "O4", "mean": -2.5, "tensor": [[-2.58, 0.48, -0.13], [0.91, -2.57, 0.16], [-0.24, 0.17, -2.36]]}]}, "ground_state": {"method": "r²SCAN", "program": "dft", "energy_above_hull_meV_per_atom": 105, "magnetic_order": "none"}, "notes_on_the_results": {"notes": ["The field's k-mesh was a little too coarse. So HSE06's response is corrected by two thirds of the change that r²SCAN shows from that mesh to a converged one, since HSE06's electronic permittivity changed by about that share in our tests. Uncorrected, the mean electronic permittivity is 5.25.", "Where the gap without exact exchange is narrow or closed, as it is here, HSE06's electronic permittivity can be far off. In our test on PbS, as HSE06 relaxed it, it was 24% too low.", "The structure's stability wasn't tested in HSE06. In r²SCAN a vibration at Γ is imaginary, at 76i cm⁻¹."]}, "run_times": {"this_property": ["HSE06 single point (20 atoms, 16 k-points): 33 s on 16 vCPUs (AMD EPYC).", "HSE06 DFPT permittivity and Born charges with their ground state (20 atoms, 16 k-points): 15 min on 16 vCPUs (AMD EPYC).", "r²SCAN DFPT permittivity and Born charges with their ground state (20 atoms, 16 k-points): 1.7 min on 16 vCPUs (AMD EPYC).", "r²SCAN DFPT permittivity and Born charges with their ground state (20 atoms, 54 k-points, further k-points of its own for the field's response): 46 s on 16 vCPUs (AMD EPYC).", "Together these used 4.7 vCPU-hours."]}}